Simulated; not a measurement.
{"material": "amorphous TeO₂", "defect": "Ge in place of Te", "method": "These results are calculated by density functional theory, in the hybrid HSE06 unless a key names another functional. The film is modelled by 6 periodic cells, with no surface, which were chosen from 8 for a low energy and a wide gap. First the learned potential PET-MAD-S 1.6 quenched them from the melt at about 50 K/ps, with springs to keep hot anions from pairing. r²SCAN then aged each by keeping whichever of over 100 local disturbances lowered it, and r²SCAN+rVV10 relaxed it to zero stress. Plain r²SCAN then relaxed its atoms once more. Each site is a random Te atom of a cell. The film only relaxes about the defect, and isn't melted or annealed with it, so an impurity that was there during growth may be bonded otherwise. Our plane-wave PAW DFT code relaxed each charge at fixed volume and spin, first in r²SCAN (500 eV) from distorted starts and from the neighbouring charges' structures, and then in HSE06 (450 eV) from the best of those, at Γ. Spin–orbit coupling and zero-point motion are left out. Charged cells have Kumagai and Oba's correction, and vertical levels that of Gake et al., both in our own code, with the film's dielectric constants from perturbation theory in r²SCAN, at Γ in one to three of its cells.", "known_error": "In our tests, mostly on vacancies, H and main-group guests in oxides and nitrides, a site's thermodynamic level in HSE06 moved by 0.05 eV in VASP at the same structures (root mean square), by 0.2 in a cell four times as large, and by 0.2 with 60% more starts, which moved a mean of six sites by 0.1. Most hardly moved, and a few by 1 eV or more. Those starts moved HSE06's vertical levels by 0.4 eV, and formation energies in both HSE06 and r²SCAN by 0.2, apart from two sites in Si₃N₄. Where we compared them, HSE06's gaps of such cells lay from about 1.5 eV under measured ones (SiO₂ and AlN) to about 1 over (Nb₂O₅), so whether a level near an edge is in a real film's gap isn't settled.", "check_against_measurements": "In HSE06, eleven vertical levels in amorphous oxides were 0.9 eV from measured absorption, photoemission and detrapping energies (root mean square), which misses our bar of 0.6, though an absorption also has the attraction that these leave out. The error in a change was 1.2 eV, against 2.1 for predicting none. HSE06's thermodynamic levels in two silicate glasses failed against redox potentials in melts: under 80% of pairs were in order, and changes were worse than predicting none. A melt compensates each charge and these cells don't, and the errors follow the defect's charge, by about 1 eV for each unit.", "definitions": "A level is the Fermi level at which two relaxed charges are equal in energy, whatever barrier lies between them. A vertical level keeps the atoms of its first charge, and has no attraction between electron and hole. Each method's edges are its own highest filled and lowest empty levels of the same cell with nothing added. They can be tail states, and they and the film's own traps can lie on the miscoordinated atoms that a fast quench leaves. U is the level at which a charge gains an electron less that at which it loses one. It is given only at sites where every carrier is on or beside the defect, and the spin on the Ge changes in both steps with no bond between anions made or broken, so its mean needn't be the difference of the mean levels. A carrier counts as spread if under about half of it lies in a sphere of 15 atoms' volume. So small a cell can't hold a shallow, hydrogen-like state. A state with no unpaired electron is spin-restricted. Each method has its own state of each charge, which is the lowest that it found, except that one with a spread carrier has to be 0.7 eV lower to count, and one with a carrier trapped elsewhere 0.5 eV. Charges that weren't tried can be lower, as the film itself can trap further carriers. A bond is any contact within 0.45 Å of the covalent radii's sum that no third atom bridges at over 80°. Formation energies have the Fermi level at the method's own valence edge, and exchange atoms with Ge and trigonal Te. They leave out what the glass itself gained, where undoing the defect shows a gain. If the Ge held all the change, its formal valence would be the charge plus 4. An atom's spin or share is that in its Voronoi cell.", "charges_tried": ["+1", "0", "−1", "−2"], "site": "4 of 6", "place_angstrom": [0.91, 10.87, 0.69], "bonds_of_the_Te_that_was_there_in_r2scan": "O at 1.86, O at 1.88, O at 1.91 Å", "the_host_cells_atoms_by_number_of_bonds_in_r2scan": {"O": {"1": 3, "2": 59, "3": 6}, "Te": {"3": 8, "4": 15, "5": 11}}, "structure_before_relaxing_made_from_the_r2scan_host": {"lattice_angstrom": [[12.537, -0.058, 0.458], [-0.056, 11.544, 0.26], [0.458, 0.265, 11.559]], "positions_angstrom": {"O1": [10.78, 6.25, 7.0], "O2": [3.38, 7.62, 10.24], "O3": [12.35, 3.47, 6.59], "O4": [8.45, 5.75, 5.36], "O5": [10.99, 3.39, 11.59], "O6": [0.16, 9.71, 6.45], "O7": [2.92, 10.2, 11.82], "O8": [7.01, 1.0, 10.24], "O9": [11.35, 1.76, 4.79], "O10": [3.28, 4.28, 3.96], "O11": [6.28, 2.68, 6.14], "O12": [9.64, 2.76, 2.69], "O13": [7.9, 2.53, 0.79], "O14": [8.27, 0.73, 6.98], "O15": [9.73, 3.59, 6.33], "O16": [2.31, -0.44, 7.22], "O17": [4.28, 2.74, 9.45], "O18": [11.48, 2.67, 8.94], "O19": [4.43, 6.4, 12.42], "O20": [1.34, 10.95, 2.54], "O21": [1.52, 6.46, 3.62], "O22": [1.85, 5.16, 6.07], "O23": [5.46, 1.57, 0.75], "O24": [4.84, 11.61, 3.21], "O25": [7.72, 4.66, 2.72], "O26": [6.37, 2.29, 3.36], "O27": [4.58, 11.33, 9.63], "O28": [5.67, 8.5, 7.51], "O29": [2.14, 4.3, 10.76], "O30": [10.29, 7.3, 3.62], "O31": [10.35, 7.36, 0.86], "O32": [10.05, 8.6, 7.93], "O33": [11.82, 0.86, 2.49], "O34": [3.6, 8.21, 2.86], "O35": [6.98, 10.05, 10.44], "O36": [2.9, 8.18, 7.57], "O37": [4.67, 8.63, 0.32], "O38": [9.63, 0.25, 1.19], "O39": [6.56, 9.25, 3.88], "O40": [3.01, 2.3, 0.75], "O41": [5.58, 5.67, 7.06], "O42": [5.93, 11.35, 5.8], "O43": [8.91, 8.07, 10.22], "O44": [6.93, 10.94, 1.59], "O45": [7.34, 8.33, 0.96], "O46": [5.19, 3.94, 1.49], "O47": [10.16, 10.73, 6.66], "O48": [1.02, 9.2, 9.26], "O49": [8.82, 2.9, 9.76], "O50": [11.47, 10.47, 4.43], "O51": [7.74, 7.01, 8.02], "O52": [1.34, 2.24, 2.89], "O53": [12.22, 9.39, 1.2], "O54": [3.96, 9.32, 5.34], "O55": [3.1, 5.12, 8.42], "O56": [9.08, 9.53, 2.62], "O57": [1.91, 1.06, 9.57], "O58": [4.04, 6.66, 5.15], "O59": [2.25, 2.69, 7.28], "O60": [9.95, 11.22, 9.35], "O61": [6.67, 5.86, 0.29], "O62": [8.89, 8.91, 5.25], "O63": [5.78, 4.79, 4.5], "O64": [1.53, 4.6, 1.81], "O65": [11.48, 7.15, 9.66], "O66": [12.71, 0.88, 6.87], "O67": [0.73, 7.44, 10.99], "O68": [10.93, 4.95, 2.21], "Te69": [3.86, 4.52, 10.01], "Te70": [11.04, 2.03, 6.73], "Te71": [0.45, 0.61, 3.63], "Te72": [7.11, 2.78, 10.92], "Te73": [6.55, 11.16, 3.78], "Te74": [8.9, 10.4, 8.1], "Te75": [4.1, 9.6, 7.18], "Te76": [10.44, 2.04, 10.33], "Te77": [5.58, 5.74, 1.83], "Te78": [5.58, 11.17, 11.2], "Te79": [6.41, 1.03, 6.96], "Te80": [9.97, 0.86, 2.95], "Te81": [11.49, 6.75, 2.25], "Te82": [1.1, 4.16, 7.5], "Te83": [8.3, 8.12, 3.68], "Te84": [2.99, 7.88, 0.73], "Te85": [4.61, 2.18, 2.3], "Te86": [9.21, 4.03, 1.27], "Te87": [3.28, 1.3, 8.41], "Te88": [4.22, 4.83, 5.76], "Te89": [11.85, 8.58, 10.97], "Te90": [7.32, 3.64, 4.33], "Te91": [8.41, 10.08, 0.89], "Te92": [2.71, 7.94, 4.46], "Te93": [1.26, 2.94, 0.89], "Te94": [0.41, 11.0, 7.84], "Te95": [10.24, 5.22, 5.53], "Te96": [9.75, 6.88, 8.78], "Te97": [1.85, 7.46, 9.15], "Te98": [1.41, 4.57, 3.79], "Te99": [6.65, 7.13, 6.54], "Te100": [11.05, 9.24, 5.81], "Te101": [7.05, 8.03, 10.84], "Ge102": [0.91, 10.87, 0.69]}}, "gap_in_hse06_ev": 3.91, "gap_in_r2scan_ev": 3.1, "levels": [{"charges": "+1/0", "above_valence_edge_in_hse06_ev": 0.63, "below_conduction_edge_in_hse06_ev": 3.28, "above_valence_edge_in_r2scan_ev": 0.21, "notes_on_hse06": ["Here a carrier lies mainly on the film's atoms beyond the defect's first neighbours at charge +1, in a trap that the film has anyway or that the defect made."]}, {"charges": "0/−1", "above_valence_edge_in_hse06_ev": 2.8, "below_conduction_edge_in_hse06_ev": 1.11, "above_valence_edge_in_r2scan_ev": 2.21, "notes_on_hse06": ["Here a carrier lies mainly on the film's atoms beyond the defect's first neighbours at charge −1, in a trap that the film has anyway or that the defect made."]}, {"charges": "−1/−2", "above_valence_edge_in_hse06_ev": 1.79, "below_conduction_edge_in_hse06_ev": 2.12, "above_valence_edge_in_r2scan_ev": 1.37, "notes_on_hse06": ["Here a carrier lies mainly on the film's atoms beyond the defect's first neighbours at charge −1 and −2, in a trap that the film has anyway or that the defect made."]}, {"charges": "0/−2", "above_valence_edge_in_hse06_ev": 2.29, "below_conduction_edge_in_hse06_ev": 1.61, "above_valence_edge_in_r2scan_ev": 1.79, "notes_on_hse06": ["Here a carrier lies mainly on the film's atoms beyond the defect's first neighbours at charge −2, in a trap that the film has anyway or that the defect made."]}], "gained_by_the_glass_itself_in_hse06_ev": 0.01, "states_in_hse06": [{"charge": "+1", "unpaired_electrons": 1, "carriers": "some trapped elsewhere in the film", "lowest_of_the_charges_tried_at_fermi_levels": "below 0.63 eV", "formation_energy_in_r2scan_ev": -1.99, "correction_included_in_hse06_ev": 0.04, "bonds_of_the_added_Ge": "O at 1.73, O at 1.74, O at 1.74, O at 1.80 Å", "atoms_with_most_spin": [{"atom": "Te96", "spin": 0.33, "from_the_added_atom_angstrom": 7.0, "bonds": "O at 1.87, O at 1.89, O at 1.94, O at 2.06, O at 2.06 Å"}, {"atom": "O65", "spin": 0.17, "from_the_added_atom_angstrom": 5.5, "bonds": "Te at 1.89, Te at 2.19 Å"}, {"atom": "O43", "spin": 0.14, "from_the_added_atom_angstrom": 6.5, "bonds": "Te at 1.94, Te at 2.05 Å"}, {"atom": "O1", "spin": 0.12, "from_the_added_atom_angstrom": 8.0, "bonds": "Te at 1.87, Te at 2.06 Å"}], "other_minima": [{"uncorrected_energy_over_this_in_hse06_ev": 0.22, "unpaired_electrons": 1}], "unpaired_electrons_tried_in_either_method": [1], "starts": {"HSE06": 3, "r²SCAN": 17}, "largest_force_ev_per_angstrom": 0.031, "relaxed_positions_of_atoms_that_moved_over_0.15_angstrom": {"O1": [10.59, 6.02, 7.21], "O2": [3.31, 7.51, 10.34], "O4": [8.43, 5.47, 5.34], "O5": [10.85, 3.43, 11.47], "O6": [0.14, 9.63, 5.97], "O7": [3.06, 9.96, 11.51], "O9": [11.52, 1.8, 4.56], "O15": [9.86, 3.38, 6.11], "O16": [2.51, -0.83, 6.71], "O17": [4.11, 2.65, 9.61], "O18": [11.32, 2.7, 8.85], "O19": [4.23, 6.22, 12.45], "O20": [1.5, 11.26, 1.97], "O21": [1.43, 6.4, 4.14], "O22": [2.09, 4.67, 6.18], "O23": [5.29, 1.61, 0.66], "O26": [6.23, 2.33, 3.4], "O27": [4.63, 11.61, 9.83], "O28": [5.73, 8.27, 7.81], "O29": [1.8, 4.84, 10.82], "O30": [10.03, 7.25, 3.53], "O31": [10.42, 7.83, 0.9], "O33": [11.81, 0.96, 2.22], "O34": [3.65, 7.91, 3.04], "O36": [2.94, 7.99, 7.73], "O37": [4.75, 8.35, 0.51], "O39": [6.45, 9.38, 3.8], "O40": [2.77, 2.97, 0.42], "O41": [5.59, 5.48, 7.24], "O44": [6.91, 10.97, 1.39], "O48": [1.01, 9.14, 9.09], "O49": [8.66, 3.03, 9.71], "O50": [11.26, 10.47, 4.1], "O51": [7.86, 6.65, 8.12], "O52": [1.44, 2.3, 2.65], "O53": [12.24, 9.99, 0.55], "O54": [4.25, 9.06, 5.58], "O55": [2.93, 4.81, 8.54], "O56": [8.91, 9.58, 2.63], "O57": [2.0, 0.88, 10.52], "O58": [4.05, 6.49, 5.43], "O59": [1.68, 2.42, 8.16], "O60": [10.03, 11.19, 9.22], "O61": [6.5, 5.94, 0.33], "O62": [8.74, 8.94, 5.19], "O64": [1.31, 4.84, 2.03], "O66": [13.04, 0.81, 6.41], "O67": [0.7, 7.68, 11.03], "O68": [10.88, 5.12, 1.91], "Te69": [3.62, 4.45, 10.3], "Te70": [11.29, 1.95, 6.48], "Te71": [0.59, 0.66, 3.14], "Te75": [4.11, 9.43, 7.39], "Te76": [10.28, 2.1, 10.21], "Te77": [5.38, 5.75, 1.84], "Te78": [5.76, 11.28, 11.41], "Te81": [11.35, 6.89, 2.24], "Te82": [1.1, 4.14, 7.74], "Te83": [8.08, 8.18, 3.62], "Te87": [3.14, 1.14, 9.02], "Te88": [4.32, 4.65, 5.84], "Te89": [11.92, 8.88, 10.89], "Te92": [2.84, 7.84, 4.66], "Te93": [0.99, 3.38, 0.88], "Te94": [0.63, 10.88, 7.29], "Te97": [1.76, 7.39, 9.25], "Te98": [1.48, 4.53, 4.03], "Te99": [6.61, 6.97, 6.76], "Te100": [10.9, 9.27, 5.48], "Ge102": [1.28, 10.74, 0.32]}}, {"charge": "0", "unpaired_electrons": 0, "lowest_of_the_charges_tried_at_fermi_levels": "above 0.63 eV and below 2.29 eV", "formation_energy_in_r2scan_ev": -1.78, "bonds_of_the_added_Ge": "O at 1.72, O at 1.73, O at 1.74, O at 1.81 Å", "unpaired_electrons_tried_in_either_method": [0], "starts": {"HSE06": 1, "r²SCAN": 15}, "largest_force_ev_per_angstrom": 0.038, "relaxed_positions_of_atoms_that_moved_over_0.15_angstrom": {"O1": [10.69, 6.11, 6.96], "O4": [8.43, 5.42, 5.29], "O5": [10.84, 3.4, 11.47], "O6": [0.16, 9.59, 6.0], "O7": [3.09, 9.99, 11.57], "O9": [11.49, 1.8, 4.57], "O11": [6.4, 2.7, 6.28], "O12": [9.7, 2.81, 2.55], "O15": [9.87, 3.39, 6.14], "O16": [2.48, -0.8, 6.73], "O17": [4.11, 2.66, 9.62], "O18": [11.29, 2.68, 8.85], "O19": [4.25, 6.22, 12.44], "O20": [1.55, 11.33, 2.0], "O21": [1.43, 6.41, 4.13], "O22": [2.08, 4.68, 6.19], "O23": [5.29, 1.59, 0.69], "O26": [6.21, 2.33, 3.43], "O27": [4.63, 11.61, 9.85], "O28": [5.67, 8.3, 7.81], "O29": [1.78, 4.86, 10.84], "O30": [10.02, 7.24, 3.52], "O31": [10.4, 7.83, 0.89], "O33": [11.81, 0.94, 2.23], "O34": [3.65, 7.94, 3.06], "O36": [2.9, 8.02, 7.73], "O37": [4.77, 8.35, 0.52], "O39": [6.46, 9.4, 3.85], "O40": [2.75, 2.98, 0.42], "O41": [5.53, 5.5, 7.24], "O44": [6.93, 10.97, 1.38], "O49": [8.63, 3.04, 9.73], "O50": [11.28, 10.45, 4.14], "O51": [7.79, 6.72, 8.11], "O52": [1.41, 2.34, 2.67], "O53": [12.27, 10.01, 0.64], "O54": [4.23, 9.1, 5.59], "O55": [2.91, 4.8, 8.55], "O56": [8.91, 9.59, 2.65], "O57": [2.01, 0.88, 10.54], "O58": [4.04, 6.5, 5.42], "O59": [1.68, 2.42, 8.17], "O60": [10.03, 11.1, 9.27], "O63": [5.9, 4.84, 4.59], "O64": [1.31, 4.86, 2.03], "O65": [11.53, 7.28, 9.72], "O66": [13.01, 0.79, 6.41], "O67": [0.73, 7.75, 11.08], "O68": [10.89, 5.13, 1.87], "Te69": [3.6, 4.46, 10.31], "Te70": [11.25, 1.95, 6.49], "Te71": [0.59, 0.68, 3.16], "Te74": [8.99, 10.28, 8.05], "Te75": [4.08, 9.45, 7.4], "Te76": [10.25, 2.08, 10.21], "Te77": [5.4, 5.75, 1.82], "Te78": [5.78, 11.25, 11.44], "Te81": [11.34, 6.9, 2.22], "Te82": [1.09, 4.13, 7.74], "Te83": [8.08, 8.19, 3.65], "Te87": [3.16, 1.14, 9.04], "Te88": [4.33, 4.66, 5.84], "Te89": [11.92, 8.93, 10.9], "Te90": [7.43, 3.75, 4.35], "Te92": [2.83, 7.85, 4.67], "Te93": [0.97, 3.4, 0.89], "Te94": [0.6, 10.88, 7.3], "Te97": [1.74, 7.43, 9.29], "Te98": [1.47, 4.55, 4.03], "Te99": [6.58, 7.0, 6.78], "Te100": [10.93, 9.23, 5.51], "Ge102": [1.3, 10.76, 0.37]}}, {"charge": "−1", "unpaired_electrons": 1, "carriers": "some trapped elsewhere in the film", "formation_energy_in_r2scan_ev": 0.43, "correction_included_in_hse06_ev": 0.07, "bonds_of_the_added_Ge": "O at 1.72, O at 1.73, O at 1.74, O at 1.81 Å", "atoms_with_most_spin": [{"atom": "Te79", "spin": 0.59, "from_the_added_atom_angstrom": 6.7, "bonds": "O at 1.84, O at 1.88 Å"}, {"atom": "O11", "spin": 0.14, "from_the_added_atom_angstrom": 8.0, "bonds": "Te at 1.84, Te at 2.33 Å"}], "unpaired_electrons_tried_in_either_method": [1], "starts": {"HSE06": 2, "r²SCAN": 25}, "largest_force_ev_per_angstrom": 0.015, "relaxed_positions_of_atoms_that_moved_over_0.15_angstrom": {"O1": [10.67, 6.3, 6.85], "O4": [8.42, 5.54, 5.24], "O6": [-0.02, 9.75, 6.19], "O7": [3.11, 9.97, 11.72], "O8": [7.04, 0.99, 10.39], "O9": [11.37, 1.88, 4.61], "O14": [8.19, 0.86, 7.25], "O16": [2.46, -0.64, 6.44], "O17": [4.05, 2.57, 9.65], "O18": [11.3, 2.66, 8.91], "O19": [4.25, 6.12, 12.38], "O20": [1.46, 11.17, 2.2], "O21": [1.31, 6.34, 4.16], "O22": [2.06, 4.64, 6.21], "O23": [5.32, 1.5, 0.77], "O27": [4.61, 11.56, 9.93], "O29": [1.78, 4.75, 10.84], "O30": [10.12, 7.26, 3.52], "O31": [10.44, 7.74, 0.83], "O32": [9.89, 8.65, 7.83], "O33": [11.77, 0.94, 2.31], "O34": [3.44, 7.92, 2.99], "O37": [4.78, 8.26, 0.57], "O39": [6.42, 9.25, 3.81], "O40": [2.79, 2.94, 0.49], "O41": [5.5, 5.61, 7.2], "O42": [5.76, 11.07, 5.99], "O44": [6.96, 10.92, 1.34], "O46": [5.29, 3.84, 1.54], "O47": [9.93, 10.8, 6.52], "O48": [1.14, 9.34, 9.13], "O49": [8.65, 2.98, 9.81], "O50": [11.19, 10.54, 4.23], "O51": [7.74, 6.81, 8.07], "O52": [1.43, 2.24, 2.7], "O53": [12.27, 9.91, 0.74], "O54": [4.12, 9.12, 5.37], "O55": [2.93, 4.76, 8.56], "O56": [8.92, 9.55, 2.66], "O57": [2.02, 0.85, 10.78], "O58": [3.96, 6.52, 5.36], "O59": [1.68, 2.37, 8.16], "O62": [8.69, 8.87, 5.2], "O64": [1.28, 4.78, 2.06], "O65": [11.54, 7.38, 9.56], "O66": [12.89, 0.92, 6.42], "O67": [0.79, 7.71, 10.94], "O68": [10.87, 5.1, 1.91], "Te69": [3.59, 4.39, 10.33], "Te70": [11.14, 2.05, 6.53], "Te71": [0.51, 0.65, 3.27], "Te73": [6.41, 11.11, 4.26], "Te75": [4.21, 9.71, 7.13], "Te76": [10.28, 2.05, 10.28], "Te77": [5.4, 5.69, 1.78], "Te78": [5.84, 11.18, 11.56], "Te79": [6.55, 1.67, 7.62], "Te81": [11.38, 6.87, 2.19], "Te82": [1.1, 4.09, 7.78], "Te83": [8.06, 8.14, 3.62], "Te85": [4.7, 2.11, 2.45], "Te87": [3.1, 1.0, 9.21], "Te88": [4.32, 4.7, 5.82], "Te89": [11.98, 8.9, 10.86], "Te90": [7.41, 3.76, 4.36], "Te92": [2.71, 7.84, 4.66], "Te93": [1.0, 3.3, 0.93], "Te94": [0.69, 11.07, 7.34], "Te98": [1.44, 4.48, 4.07], "Te99": [6.58, 7.07, 6.69], "Te100": [10.81, 9.33, 5.63], "Ge102": [1.27, 10.68, 0.54]}}, {"charge": "−2", "unpaired_electrons": 0, "carriers": "some trapped elsewhere in the film", "lowest_of_the_charges_tried_at_fermi_levels": "above 2.29 eV", "formation_energy_in_r2scan_ev": 1.8, "correction_included_in_hse06_ev": 0.4, "bonds_of_the_added_Ge": "O at 1.74, O at 1.74, O at 1.74, O at 1.77 Å", "trapped_pairs": [{"what": "a pair of electrons", "mainly_on": [{"atom": "Te87", "share": 0.54, "from_the_added_atom_angstrom": 4.6, "bonds": "O at 2.04, O at 2.06, O at 2.35, O at 2.46 Å"}]}], "other_minima": [{"uncorrected_energy_over_this_in_hse06_ev": 0.9, "unpaired_electrons": 0, "carriers": "on or beside the defect"}], "unpaired_electrons_tried_in_either_method": [0, 2], "starts": {"HSE06": 2, "r²SCAN": 46}, "largest_force_ev_per_angstrom": 0.02, "relaxed_positions_of_atoms_that_moved_over_0.15_angstrom": {"O2": [3.38, 7.78, 10.2], "O16": [2.29, -0.54, 7.03], "O17": [4.38, 2.67, 9.37], "O18": [11.61, 2.49, 9.06], "O19": [4.64, 6.55, 12.27], "O20": [1.18, 10.59, 2.57], "O22": [2.02, 5.15, 6.17], "O26": [6.23, 2.4, 3.4], "O27": [4.72, 11.17, 9.55], "O29": [1.73, 3.65, 10.39], "O30": [10.14, 7.29, 3.6], "O35": [7.1, 10.06, 10.54], "O37": [4.68, 8.77, 0.24], "O38": [9.47, 0.28, 1.43], "O40": [2.91, 2.49, 0.45], "O41": [5.32, 5.78, 7.16], "O50": [11.3, 10.42, 4.45], "O51": [7.64, 6.9, 8.1], "O52": [1.52, 1.8, 2.65], "O53": [12.1, 9.59, 0.93], "O55": [2.98, 4.92, 8.59], "O57": [1.39, 0.94, 11.45], "O61": [6.84, 5.86, 0.34], "O63": [5.84, 4.9, 4.6], "O64": [1.58, 4.42, 1.7], "O66": [12.75, 0.83, 6.73], "Te69": [3.55, 4.12, 10.27], "Te71": [0.49, 0.37, 3.49], "Te74": [8.84, 10.54, 8.13], "Te80": [9.98, 0.9, 3.17], "Te82": [1.27, 4.19, 7.63], "Te91": [8.4, 10.17, 1.03], "Te93": [1.04, 2.49, 0.74], "Te98": [1.48, 4.49, 3.55], "Te99": [6.55, 7.1, 6.65], "Te100": [10.89, 9.19, 5.84], "Ge102": [0.97, 10.61, 0.8]}}]}